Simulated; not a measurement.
{"subject": "Diffusion of one Hf adatom on bare MgO(100)", "series": ["Adatoms on bare MgO(100), in which the adatom changes", "Hf adatoms on bare faces of compounds and semiconductors, in which the substrate changes"], "substrate": "The cell has Mg₄₈O₄₈ and one adatom, in 11.87 × 11.87 Å at 90°, and is 19.7 Å high. The slab was cut from the bulk crystal, with 3 planes, of which the lowest is held. Its back is bare. Its lattice constants are r²SCAN+rVV10's. The clean slab was relaxed in each semilocal method, also from one random shake, which found nothing lower by over 0.02 eV.", "method": {"r²SCAN+rVV10": "Plane-wave PAW in the DFT code, with a cutoff of 570 eV (the middle of a smooth one), 2 × 2 k-points shifted off Γ, Gaussian smearing of 0.01 eV extrapolated to zero, and a dipole correction. Spin is collinear, with a free moment. Each site and saddle is converged to 0.03 eV/Å on DFT's own forces, and each saddle's DFT curvature along its path is negative or nearly zero, unless a doubt says otherwise. Forces had an SCF tolerance of 1e-6 eV an atom, which is looser than the default. Each energy had the default, and the program's search for lower electronic states.", "rev-vdW-DF2": "Converged in the same way in the same cell, with a cutoff of 510 eV. Its points began at r²SCAN+rVV10's, and it had no search of its own for other sites or paths.", "PBEsol": "Converged in the same way in the same cell, with a cutoff of 510 eV. Its points began at r²SCAN+rVV10's, and it had no search of its own for other sites or paths.", "HSE06+D3(BJ)": "Single points on r²SCAN+rVV10's structures, at 510 eV, with the search for lower electronic states. D3 has its published weights, under which its coefficients can jump along a path, so the barriers are HSE06's without it. Only each route's highest saddle was repeated.", "search": "The learned potential PET-MAD-S v1.6.0, corrected to this case's 17 r²SCAN+rVV10 points, proposed the structures. From 6 unlike places it found 1 site and traced 1 path between sites. Exchange with the surface's atoms isn't covered. Every energy here is DFT's, but which sites a saddle joins, and the stability of each point in other directions, rest on that corrected potential. One more round let routes stop at minima beneath the surface that lie above the lowest site, and gave no clearly lower route on the corrected potential.", "left_out": "The energies have no zero-point or thermal part, and no spin–orbit coupling. The cell is neutral, and the surface has no defects but those named."}, "known_errors": ["Against 87 measured barriers on flat faces, mostly of metals, r²SCAN+rVV10's median error is 26% (0.08 eV), more often too high than too low, which misses our mark of 20%. Between cases that share an adatom or a substrate and differ by over 0.1 eV, it has the right order in 169 of 186 pairs, with a mean error of 47% of the mean difference. The measurements have errors too, and those of different laboratories sometimes differ severalfold. Only 9 of them aren't on metals (Ge(001), Si(001), TiO2(110), graphene), and there the median error is 31% (0.09 eV), or 26% in PBEsol.", "Against 26 measured adsorption energies of metal atoms, nearly all on metals, r²SCAN+rVV10's median error is 26% (0.53 eV; always guessing the measured median gives 15%), and it binds too strongly in 21. That misses our mark of 10%.", "A harder search from other starts, begun on another potential, was made for 19 random cases of this sort (4 slower ones, on the less symmetric faces above all, had not ended, and may do worse). It changed 1 of 18 barriers by over 0.03 eV (+0.12 eV), and 3 more had a value in only one of the searches. Rearranged structures are only met by chance, and it met one over 0.1 eV below the usual search's lowest in 4 of those cases. In one its lowest site was 0.1 eV (3%) lower.", "Thicker or wider slabs of this sort weren't tried with an adatom."], "meanings": "An adsorption energy is from the clean slab and the free atom, and is negative where the atom binds. A barrier for hopping is the highest saddle on the lowest route that was found from the adatom's lowest site to a copy of it, less that site's energy. A structure counts as rearranged, and not as a site, if an atom of the slab has left its place, or if the adatom lies over 2 Å below where it would touch the slab from above (by covalent radii).", "doubts": ["Some of these results are doubtful; see the notes after them."], "energies_eV": {"barrier for hopping, in the easiest direction": {"r²SCAN+rVV10": 0.845, "rev-vdW-DF2": 0.794, "PBEsol": 0.785, "HSE06": 0.753}, "adsorption energy": {"r²SCAN+rVV10": -2.151, "rev-vdW-DF2": -1.918, "PBEsol": -2.196, "HSE06+D3(BJ)": -2.053}}, "agreement_between_methods": ["The barrier for hopping spans 0.092 eV among these 4 methods, or 12% of their mean size.", "The adsorption energy spans 0.278 eV among these 4 methods, or 13% of their mean size.", "They agree on the sign of each energy that more than one of them gives."], "rates_per_second": {"about": "At 25, 100, 250 and 400 °C, for crossing one copy of that saddle from the site that its barrier counts from, by transition-state theory with no tunnelling or recrossing. Every method takes r²SCAN+rVV10's prefactors, which treat the adatom alone, on a held slab, as a quantum harmonic oscillator. The prefactors haven't been checked against measurements, and an error of 0.1 eV in a barrier changes a rate 49-fold at 25 °C and 5.6-fold at 400 °C.", "hopping, in the easiest direction": {"prefactor": "1.6e12, 1.6e12, 1.6e12, 1.6e12 (from vibrations of 1.4, 1.4 and 5.3 THz at the site, and 2.3 and 2.9 THz across the saddle)", "r²SCAN+rVV10": "8.4e-3, 6.2e0, 1.2e4, 7.5e5", "rev-vdW-DF2": "6.1e-2, 3.0e1, 3.6e4, 1.8e6", "PBEsol": "8.7e-2, 4.0e1, 4.4e4, 2.1e6", "HSE06": "3.0e-1, 1.1e2, 8.9e4, 3.7e6", "fastest_over_slowest": "36, 17, 7.7, 4.9"}}, "routes_in_r²SCAN+rVV10": {"barrier for hopping, in the easiest direction": "Routes of this height span the whole plane. On the corrected potential one of them has 1 move, of 3.0 Å, and advances by (0.0, 3.0) Å."}, "sites_and_saddles_in_r²SCAN+rVV10": {"lowest site": {"nearest_neighbours_A": "1 O at 1.93", "height_over_the_clean_slab's_outermost_atom_A": 2.17, "most_displaced_atom_of_the_slab": "O, by 0.24 Å", "adatom's_Bader_charge_e": -0.04, "adatom's_Hirshfeld_moment_muB": 0.0, "highest_filled_and_lowest_empty_level_at_the_sampled_k_points_from_the_vacuum_eV": {"r²SCAN+rVV10": [-2.62, -1.58], "HSE06+D3(BJ)": [-2.72, -1.47]}, "atoms_around_the_adatom_A": "Hf 0.00 0.00 0.00; O 0.00 0.00 -1.93; Mg -1.57 -1.57 -2.15; Mg -1.57 1.57 -2.15; Mg 1.58 -1.57 -2.15; Mg 1.58 1.57 -2.15; O -2.98 0.00 -2.20; O 0.00 -2.98 -2.20; O 0.00 2.98 -2.20; O 2.98 0.00 -2.20"}, "saddle of the hop": {"energy_over_the_lowest_site_eV": 0.845, "nearest_neighbours_A": "1 O at 2.45, 1 O at 2.46, 2 Mg at 2.77", "height_over_the_clean_slab's_outermost_atom_A": 2.15, "most_displaced_atom_of_the_slab": "O, by 0.16 Å", "adatom's_Bader_charge_e": 0.04, "adatom's_Hirshfeld_moment_muB": 1.62, "cell's_moment_muB": 2.0, "highest_filled_and_lowest_empty_level_at_the_sampled_k_points_from_the_vacuum_eV": {"r²SCAN+rVV10": [-3.02, -1.92], "HSE06+D3(BJ)": [-3.17, -1.75]}, "adatom's_rough_share_of_the_motion_along_the_path": 0.92, "atoms_around_the_adatom_A": "Hf 0.00 0.00 0.00; O -1.40 0.00 -2.01; O 1.42 0.00 -2.01; Mg 0.01 1.63 -2.24; Mg 0.01 -1.63 -2.24; Mg -2.96 1.50 -2.14; Mg -2.96 -1.51 -2.15; Mg 2.98 1.50 -2.15; Mg 2.98 -1.50 -2.15; O -1.49 3.00 -2.20; O -1.49 -3.00 -2.20; O 1.51 3.00 -2.20; O 1.51 -3.00 -2.20"}}, "clean_surface": {"band_edges_on_a_Γ_centred_2x2_mesh_from_the_vacuum_eV": {"r²SCAN+rVV10": [-5.46, -1.36], "HSE06+D3(BJ)": [-6.11, -1.22]}, "the_same_at_the_k_points_of_the_adatom's_runs,_which_can_miss_the_edges": {"r²SCAN+rVV10": [-5.54, -1.15], "HSE06+D3(BJ)": [-6.19, -1.01]}}, "free_atom": {"moment_muB": {"r²SCAN+rVV10": 2.0, "rev-vdW-DF2": 2.0, "PBEsol": 2.0, "HSE06+D3(BJ)": 2.0}}, "notes_on_the_results": {"doubts": ["For the saddle of the hop, the program warned in rev-vdW-DF2 that some electron density remains in the middle of the vacuum.", "For the saddle of the hop, the program warned in PBEsol that some electron density remains in the middle of the vacuum.", "In r²SCAN+rVV10, rev-vdW-DF2, PBEsol and HSE06+D3(BJ) the spin differs between a site and its saddle. The barrier assumes that it changes freely, and a crossing of the two states elsewhere on the path could lie higher."]}, "run_times": ["r²SCAN+rVV10 relaxation of a clean slab (96 atoms): 101 s on 16 vCPUs (AMD EPYC).", "search for sites and paths on the learned potential PET-MAD-S v1.6.0 (97 atoms): 66 s on 8 vCPUs (Intel Xeon).", "r²SCAN+rVV10 single points that steer the search in the DFT code, 5 runs (97 atoms): 17 to 48 s each on one H100.", "search for sites and paths on the learned potential PET-MAD-S v1.6.0, corrected to the DFT points so far, 4 runs (97 atoms): 90 to 212 s each on 8 vCPUs (AMD EPYC, Intel Xeon).", "r²SCAN+rVV10 points that settle a minimum, and its search for lower states, in the DFT code (97 atoms): 71 s on one H100.", "r²SCAN+rVV10 points that settle a saddle, and its search for lower states, in the DFT code (97 atoms): 102 s on one H100.", "r²SCAN+rVV10 single point of a clean slab, with the search for lower states, in the DFT code (96 atoms): 78 s on 16 vCPUs (AMD EPYC).", "r²SCAN+rVV10 states of a free atom in the DFT code (1 atoms): 61 s on 8 vCPUs (AMD EPYC).", "r²SCAN+rVV10 single point of a clean slab, for its band edges, in the DFT code (96 atoms): 11 s on one H200.", "r²SCAN+rVV10 single points for the adatom's vibrations in the DFT code, 2 runs (97 atoms): 28 to 59 s each on one H100.", "rev-vdW-DF2 relaxation of a clean slab, 2 runs (96 atoms): 23 to 86 s each on 16 vCPUs (AMD EPYC).", "rev-vdW-DF2 single point of a clean slab, with the search for lower states, in the DFT code (96 atoms): 56 s on 16 vCPUs (AMD EPYC).", "rev-vdW-DF2 states of a free atom in the DFT code (1 atoms): 42 s on 8 vCPUs (AMD EPYC).", "rev-vdW-DF2 points that settle a minimum, and its search for lower states, in the DFT code (97 atoms): 46 s on one H100.", "rev-vdW-DF2 points that settle a saddle, and its search for lower states, in the DFT code (97 atoms): 93 s on one H100.", "PBEsol relaxation of a clean slab, 2 runs (96 atoms): 11 to 59 s each on 16 vCPUs (AMD EPYC).", "PBEsol single point of a clean slab, with the search for lower states, in the DFT code (96 atoms): 64 s on 16 vCPUs (AMD EPYC).", "PBEsol states of a free atom in the DFT code (1 atoms): 37 s on 8 vCPUs (AMD EPYC).", "PBEsol points that settle a minimum, and its search for lower states, in the DFT code (97 atoms): 40 s on one H100.", "PBEsol points that settle a saddle, and its search for lower states, in the DFT code (97 atoms): 100 s on one H100.", "HSE06+D3(BJ) single point of a clean slab, with the search for lower states, in the DFT code (96 atoms): 37 s on one H200.", "HSE06+D3(BJ) states of a free atom in the DFT code (1 atoms): 104 s on 8 vCPUs (AMD EPYC).", "HSE06+D3(BJ) single point of a clean slab, for its band edges, in the DFT code (96 atoms): 11 s on one H200.", "HSE06+D3(BJ) single points, with the search for lower states, in the DFT code (97 atoms): 251 s on one H100."]}